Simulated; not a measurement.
{"formula": "Zr2FeCu", "space_group": "P4/mmm", "property": "magnetic ordering temperature, exchange couplings and magnons", "method": {"name": "r²SCAN linear response, with a classical Monte Carlo", "program": "The DFT code and UppASD 6.0.2"}, "notes": ["The spins are turned slightly, with all the electrons free to relax, and the energy is mapped on E = −Σ J e·e over pairs of unit vectors, so a positive J favours parallel spins.", "The model leaves out anisotropy, which can hold a collinear order against a small gain.", "The Curie–Weiss temperature is much rougher than an ordering temperature, and can have the wrong sign where couplings compete.", "A coupling's neighbours are the number of such pairs that an atom of its first site has, on average.", "The remaining notes are on the crystal's structure and ground state.", "r²SCAN puts the magnetic metals Cr, Fe and Co too low in energy beside many of their compounds, so one that has been made can seem unstable, most of all where that element is among its competing phases.", "r²SCAN can give a metal moments that are too large, or that the real one lacks, and can choose the wrong order."], "caution": "Some of these results are doubtful; see the notes after them.", "values": {"neel_temperature_K": null, "mean_field_temperature_K": null, "curie_weiss_temperature_K": 903, "model_keeps_the_order": false, "magnon_bandwidth_meV": null, "mean_spins_by_hirshfeld_partitioning_μB": {"Fe": 1.72}, "chief_couplings": [{"pair": "Fe–Fe", "distance_Å": 3.25, "neighbours": 4, "spins": "parallel", "J_meV": 43.2}, {"pair": "Fe–Fe", "distance_Å": 4.59, "neighbours": 4, "spins": "parallel", "J_meV": 8.1}, {"pair": "Fe–Fe", "distance_Å": 6.44, "neighbours": 2, "spins": "opposed", "J_meV": 9.5}, {"pair": "Fe–Fe", "distance_Å": 6.49, "neighbours": 4, "spins": "parallel", "J_meV": 6.9}, {"pair": "Fe–Fe", "distance_Å": 7.91, "neighbours": 8, "spins": "opposed", "J_meV": 1.2}]}, "structure": {"cell": {"a": 3.247, "c": 6.443}, "sites": [["Zr", "2g", 0, 0, 0.2418], ["Fe", "1c", 0.5, 0.5, 0], ["Cu", "1d", 0.5, 0.5, 0.5]], "relaxed_in": "r²SCAN", "starting_structure": "a calculated one from the Alexandria database"}, "ground_state": {"method": "r²SCAN", "program": "dft", "energy_above_hull_meV_per_atom": 72, "magnetic_order": "antiferromagnetic"}, "notes_on_the_results": {"notes": ["With all its spins parallel, the crystal lies 6.4 meV per spin above this order in r²SCAN, which is far more than in the model. So its spins don't follow the model, and none of these values can be relied on.", "In this calculation it is a metal. The moment on Zr (0.51 μB) counts as induced, and not as a spin. Induced moments are by Hirshfeld's partitioning. The spins of Fe are given the atoms' own moments, by Hirshfeld's partitioning, since the DFT code's figure for the moment that turns with each is much smaller, or of the other sign. The magnons depend on that choice, and are rough.", "All of one atom's couplings add up to: Fe +220 meV. In such a sum each counts as positive where it favours this order. The model fades them out between 12 and 24 Å, and each sum is of the faded ones, though the chief couplings are given whole. In the model, parallel spins lie 6.9 meV per spin below this order, with the structure held.", "Cooled in UppASD, the model ends in another collinear order, 6.9 meV per spin below this order. That gain is 5.9% of the cooled state's energy. In that state the Fe–Fe pairs at 6.44 Å that are opposed in this order have a mean cosine of +1.00, and the Fe–Fe pairs at 7.91 Å that are opposed in this order have a mean cosine of +1.00.", "In a classical Monte Carlo (UppASD) the cooled state orders at 564 K, against 903 K in mean field. Since that state isn't the collinear order that was calculated, neither of its temperatures is given as a value. Couplings from small turns may not hold so far from the calculated order, so they suggest only that turning some spins would lower it.", "The response is on a k-mesh of 648 points, with a smearing of 0.1 eV.", "A metal's distant couplings converge slowly. In our test on 142 metals of up to 16 atoms, by the force theorem, a k-mesh 1.5 times as fine, with the couplings faded out by 36 Å, changed the mean-field temperature by a median 1%. It changed those stiffnesses and magnon speeds that we would give as values by a median 3%, and one in ten by over 14%, and it reversed the order's stability against small turns in 9 of the metals."]}, "run_times": {"this_property": ["r²SCAN single point (8 atoms, 144 k-points, spin-polarised, light settings): 12 s on 4 vCPUs (AMD EPYC).", "r²SCAN single point with exchange couplings (8 atoms, 648 k-points, spin-polarised): 7.5 min on 4 vCPUs (Intel Xeon).", "UppASD, classical Heisenberg Monte Carlo temperature scan with the model's ground state (2 spins and 862 couplings per cell, supercells of some thousands of spins): 7.6 min on 2 vCPUs (AMD EPYC).", "Together these used 46 vCPU-minutes."]}}